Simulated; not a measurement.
{"formula": "SrCaCl2F2", "space_group": "P4/nmm", "property": "refractive index and optical absorption", "method": {"name": "r²SCAN by independent particles, moved to HSE06's gap, without excitons, local fields, phonons or spin–orbit coupling", "program": "dft", "known_error": "In our tests on 54 crystals with direct gaps over 1.2 eV, it missed the refractive index measured below the gap by 3% on average, while Abbe numbers were about a quarter too high, and absorption near the edge was often only half the measured."}, "notes": ["The onsets rest on HSE06's gap, which is too narrow in such halides, and leave out excitons, which lower a real edge and so take back part of that error. In our tests on five, that gap lay from 1.5 eV under the measured edge of absorption to 0.3 above it.", "The remaining notes are on the crystal's structure and ground state.", "The gap of a halide in r²SCAN is typically 25 to 35% too narrow, by our tests."], "values": {"refractive_index_at_long_wavelengths": 1.69, "electronic_permittivity": 2.84, "refractive_index_at_589_nm": 1.7, "refractive_index_at_589_nm_by_polarisation": {"across c": 1.71, "along c": 1.69}, "birefringence_at_long_wavelengths": 0.018, "birefringence_at_589_nm": 0.019, "abbe_number": 58, "onset_of_direct_absorption_at_1_per_μm_eV": 7.72, "onset_above_band_gap_eV": 0.77, "onset_of_direct_absorption_at_10_per_μm_eV": 8.22, "direct_absorption_at_589_nm_per_μm": 0, "efficiency_of_an_ideal_solar_cell_0.5_μm_thick_by_direct_absorption_percent": 0.0}, "structure": {"origin_choice": 2, "cell": {"a": 4.01, "c": 13.769}, "sites": [["Sr", "2c", 0.25, 0.25, 0.1571], ["Ca", "2c", 0.25, 0.25, 0.6453], ["Cl", "2c", 0.25, 0.25, 0.4317], ["Cl", "2c", 0.25, 0.25, 0.9243], ["F", "4f", 0.75, 0.25, 0.2613]], "relaxed_in": "r²SCAN", "starting_structure": "a calculated one, made by putting other elements into a structure from the Materials Project or the Crystallography Open Database and relaxing it with the learned potential PET-OMat"}, "ground_state": {"method": "r²SCAN", "program": "dft", "energy_above_hull_meV_per_atom": 11, "magnetic_order": "none"}, "notes_on_the_results": {"notes": ["Every transition is moved up by 0.86 eV, which makes the least direct gap 6.95 eV, as in HSE06. That is also its band gap.", "The transition across r²SCAN's least direct gap, at Γ, is forbidden or nearly so: its Kane energy 2|p|²/m is under 0.01 eV. The first transition at that point whose mean Kane energy is 1 eV or more lies 0.77 eV higher.", "Direct absorption that is under 1 per μm, but can still matter in a thick piece, begins at the least direct gap of 6.95 eV.", "Some polarisation reaches 1 per μm at 7.67 eV, and at 7.98 eV all of them do, a spread of 0.30 eV. By axis, it is first reached at 7.67 eV across c and 7.98 eV along c.", "Up to 14 eV, the mean ε₂, smoothed by 0.1 eV, has peaks of 4.5 at 8.8 eV and 5.6 at 9.5 eV."]}, "run_times": {"this_property": ["HSE06 single point with band energies (12 atoms, 36 k-points, bands at 4 k-points): 14 s on 16 vCPUs (Intel Xeon).", "r²SCAN single point with independent-particle optics (12 atoms, 72 k-points, 36-point k-mesh for the optics, 116 bands, k·p interpolation between the k-points): 98 s on 4 vCPUs (Intel Xeon).", "r²SCAN single point with independent-particle optics (12 atoms, 72 k-points, 1 k-point for the optics, 50 empty bands): 29 s on 4 vCPUs (Intel Xeon).", "Together these used 12 vCPU-minutes."]}}